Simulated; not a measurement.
{"formula": "Cu(SCN)2", "space_group": "P-1", "property": "effective masses", "method": {"name": "r²SCAN+rVV10 without spin–orbit coupling or phonons, as the bare bands' conductivity masses, averaged over each edge's carriers at 300 K", "program": "The DFT code and BoltzTraP2 26.3.1", "known_error": "We have no test on magnets or on bands as narrow as its electrons', whose masses depend strongly on the functional, and whose real carriers often hop as small polarons."}, "notes": ["A carrier's mass is the harmonic mean over directions.", "The distance to the next band is the least at one k-point, among the states within 0.1 eV of the edge.", "The moments are held in their order, which a real crystal may have lost at 300 K. Another order, even of nearly the same energy, can halve or double a heavy mass.", "Values are capped at 50 mₑ. A heavier mass is only rough, and the interpolation's noise can make it far too light.", "The remaining notes are on the crystal's structure and ground state.", "Without a U, the gap in r²SCAN+rVV10 of a compound with moments on an open d shell can be several times too narrow.", "r²SCAN+rVV10 can choose the wrong magnetic order, or give one to a crystal that really has none."], "caution": "Some of these results are doubtful; see the notes after them.", "values": {"electron_mass_mₑ": 16, "electron_masses_by_direction_mₑ": {"at 18° from b": 7.6, "at 18° from the normal to the bc plane": 22, "at 3° from the normal to the ab plane": "over 50"}, "electron_density_of_states_mass_mₑ": 17, "effective_density_of_conduction_states_at_300_K_per_cm3": 1.8e+21, "distance_to_the_next_conduction_band_of_its_spin_eV": 2.72, "hole_mass_mₑ": 2.1, "hole_masses_by_direction_mₑ": {"at 4° from the normal to the bc plane": 1.0, "at 4° from b": 2.4, "at 2° from the normal to the ab plane": 27}, "hole_density_of_states_mass_mₑ": 3.5, "effective_density_of_valence_states_at_300_K_per_cm3": 1.7e+20, "distance_to_the_next_valence_band_of_its_spin_eV": 0.05}, "structure": {"cell": {"a": 3.829, "b": 5.47, "c": 6.006, "alpha": 79.43, "beta": 85.27, "gamma": 71.05}, "sites": [["Cu", "1a", 0, 0, 0], ["C", "2i", 0.2268, 0.5131, 0.7868], ["N", "2i", 0.1621, 0.7196, 0.8379], ["S", "2i", 0.3232, 0.225, 0.7145]], "relaxed_in": "r²SCAN+rVV10", "starting_structure": "a measured one from the Crystallography Open Database"}, "ground_state": {"method": "r²SCAN+rVV10", "program": "dft", "energy_above_hull_meV_per_atom": 341, "magnetic_order": "antiferromagnetic"}, "notes_on_the_results": {"notes": ["Electrons: 7.56 mₑ at 18° from b, 21.6 at 18° from the normal to the bc plane and 89 at 3° from the normal to the ab plane, with a harmonic mean of 15.8. Their density-of-states mass, with all bands and valleys, is 17.0 mₑ. At the edge's own wavevector, the next band of its spin lies 3.17 eV higher. Among the states within 0.1 eV of the edge, that vertical distance falls to about 2.72 eV.", "The gap of these bands, 0.90 eV, is well under HSE06's, 2.27, but HSE06 can overstate the gaps of such compounds, so either may be the nearer.", "The magnetic cell is twice as large as the crystal's primitive cell. That folds the bands, so the next band can be the same one, brought from another wavevector."]}, "run_times": {"this_property": ["r²SCAN+rVV10 single point with band energies, 6 runs (14 atoms, 175 k-points, spin-polarised): from 20 s (bands at 1 k-point) to 72 s (bands at 298 k-points) on 16 vCPUs, summing to 3.7 min.", "BoltzTraP2, band interpolation and Boltzmann transport (14 atoms, 10 bands, 659 irreducible k-points): 14 s on 4 vCPUs (AMD EPYC).", "Together these used 60 vCPU-minutes."]}}